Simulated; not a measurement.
{"formula": "Pu2RhCu3", "space_group": "R-3m", "property": "relaxed structure and formation energy", "method": {"name": "r²SCAN", "program": "dft", "known_error": "On compounds of Pa to Cm in our tests, with or without rVV10, it missed over 50 measured formation enthalpies by 0.07 to 0.08 eV per atom and 147 volumes by 2.2% on average."}, "notes": ["One compound that might be among its lowest competing phases, Pu₃₁Rh₂₀ (space group I4/mcm, with 102 atoms in its primitive cell), went uncalculated, so the energy above the hull may be too low.", "A learned potential took the relaxation's first steps, and DFT finished it. No distortion of lower symmetry was looked for, except any that an order of spins or orbitals brings, so the crystal may be unstable against one.", "The values with spin–orbit coupling rest on a further run, with no atom moved and the spins started along c. All the others leave it out. With Pa to Cm we haven't tested the coupling's effect on the formation energy against measurement, and it can differ much between functionals and between programs.", "The hull is built from a list of measured and predicted phases of these elements, in the same method. Most of those were relaxed by a learned potential and then loosely by DFT, which in a few left the potential's cell as it was.", "In our tests the cohesive energies of 22 transition metals missed by 0.4 eV per atom on average, and a compound carries its elements' errors in proportion.", "In our tests the cohesive energies of Th to Cm missed by up to 1 eV per atom.", "The density takes Pu's mass number as 244.", "The states at the Fermi level are averaged over about 0.1 eV.", "Our list of phases has no other structure of this formula, so none was compared.", "A partly filled 5f shell has several states in r²SCAN, and a calculation can end in one that is up to 0.1 eV per atom above the lowest, with another gap and another ranking of the magnetic orders. In our tests, r²SCAN's volumes for metals with moments on plutonium ran from 6% too small to 10% too large.", "The moments on plutonium are the spins alone, without the orbital moment, which opposes the spin and is usually as large or larger. The real moments on plutonium, and their order, may be quite different, and in many such metals they vanish. With five 5f electrons plutonium's real moment is about 1 μB at most, and with six it is zero, so a larger spin here doesn't mean a larger real moment.", "Plutonium has no stable isotope, so this crystal is radioactive.", "DFT can miss strong correlation in the 5f bands of plutonium, so the real states at the Fermi level may be quite different.", "r²SCAN can give a metal moments that are too large, or that the real one lacks, and can choose the wrong order."], "caution": "Some of these results are doubtful; see the notes after them.", "values": {"formation_energy_eV_per_atom": -0.284, "energy_above_hull_meV_per_atom": 7, "cohesive_energy_eV_per_atom": 4.22, "band_gap_eV": 0.0, "states_at_fermi_level_per_eV_per_atom": 0.81, "unenhanced_sommerfeld_coefficient_mJ_per_K2_per_mol_of_atoms": 1.92, "density_g_per_cm3": 12.98, "volume_Å3_per_atom": 16.67, "magnetic_order": "antiferromagnetic", "kind_of_order_is_decided_in_this_method": true, "net_moment_μB_per_formula_unit": 0.0, "formation_energy_with_spin_orbit_eV_per_atom": -0.279, "band_gap_with_spin_orbit_eV": 0.0, "states_at_fermi_level_with_spin_orbit_per_eV_per_atom": 1.02, "dimensions_of_bonding": 3, "is_polar": false, "nearest_neighbours_Å": {"Cu–Cu": 2.55, "Rh–Cu": 2.67, "Pu–Rh": 2.99}, "neighbours": {"Pu": "3 Rh at 2.99 Å, 9 Cu (6 at 3.06 and 3 at 3.13 Å) and 4 Pu (3 at 3.13 and 1 at 3.38 Å)", "Rh": "6 Cu at 2.67 Å and 6 Pu at 2.99 Å [icosahedron]", "Cu": "4 Cu at 2.55 Å, 2 Rh at 2.67 Å and 6 Pu (4 at 3.06 and 2 at 3.13 Å) [icosahedron]"}, "lowest_mixture_of_other_formulas": [{"formula": "PuCu2", "space_group": "P6_3/mmc", "share_of_atoms": 0.5, "formation_energy_eV_per_atom": -0.105, "structure_is_from": "Alexandria"}, {"formula": "PuRhCu", "space_group": "Imma", "share_of_atoms": 0.5, "formation_energy_eV_per_atom": -0.477, "structure_is_by_analogy": true}], "energy_above_that_mixture_meV_per_atom": 7}, "structure": {"cell": {"a": 5.093, "c": 13.361}, "sites": [["Pu", "6c", 0, 0, 0.3735], ["Rh", "3a", 0, 0, 0], ["Cu", "9d", 0.5, 0, 0.5]], "relaxed_in": "r²SCAN", "before_relaxation": {"source": "a calculated one from the Alexandria database", "space_group": "R-3m", "cell": {"a": 5.145, "c": 13.37}, "sites": [["Pu", "6c", 0, 0, 0.3714], ["Rh", "3a", 0, 0, 0], ["Cu", "9d", 0.5, 0, 0.5]]}}, "notes_on_the_results": {"notes": ["The formation energy is relative to distorted δ-Pu (not its usual form, antiferromagnetic in r²SCAN, unlike the real metal), fcc Rh and fcc Cu.", "Spin–orbit coupling's change in the states at the Fermi level is so large that it may come from a sharp peak in the density of states, and is then unreliable."]}, "run_times": {"relaxation_and_ground_state": ["The learned potential PET-OMat, first guess at the structure, which DFT may not use (6 atoms): 10 s on 4 vCPUs (AMD EPYC).", "r²SCAN single point, 6 runs (spin-polarised): from 29 s (6 atoms, 100 k-points) to 1.8 min (6 atoms, 8×8×8 k-mesh, light settings) on 4 vCPUs (Intel Xeon), summing to 6.1 min.", "r²SCAN single point, 7 runs (spin-polarised): from 37 s (12 atoms, 224 k-points, light settings) to 3.7 min (12 atoms, 450 k-points) on 16 vCPUs (Intel Xeon), summing to 12 min.", "r²SCAN relaxation, 2 runs (spin-polarised): 83 s (6 atoms, 432 k-points, 8 steps) and 3.0 min (12 atoms, 200 k-points, 6 steps) on 16 vCPUs (Intel Xeon).", "r²SCAN single point with band energies (12 atoms, 450 k-points, bands at 327 k-points, spin-polarised): 3.2 min on 16 vCPUs (Intel Xeon).", "r²SCAN single point with density of states (12 atoms, 96 k-points, 768-point k-mesh for the density of states, spin-polarised): 49 s on 16 vCPUs (Intel Xeon).", "r²SCAN+SOC single point with density of states (12 atoms, 96 k-points, 768-point k-mesh for the density of states): 15 min on 16 vCPUs (Intel Xeon).", "Together these used 10 vCPU-hours."]}}